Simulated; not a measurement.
{"material": "Pt₅Ga₃ with Al on 4 of 9 Ga sites", "family": "alloyed compounds of solder joints and wire bonds", "design": {"compound": "Pt5Ga3", "pad_additive": "none", "pad_percent": 30, "solder_additive": "Al", "solder_percent": 40}, "formula": "Pt15Ga5Al4", "started_from": "a measured structure of the plain compound (Zeitschrift für Metallkunde 51, 327, 1960; Crystallography Open Database 1523253)", "space_group_of_that_start": "Cmmm", "method": "r²SCAN, at 0 K, with the cell and atoms relaxed and without spin–orbit coupling", "check_against_measurements": {"summary": "For plain compounds the change of volume passed its check against diffraction, where differences between two missed by 1.6 percentage points (root mean square, 106 crystals), or 2.1 for those of Fe and Co (19). So did an additive's effect on it in alloys without Fe or Co, missing by 0.8 in 10 series. The heat was compared with calorimetry on 52 crystals, and on 11 additions, whose effects it missed by 3.7 kJ for each mole of atoms, against a bar of 2.5, and the energy above rivals is unchecked.", "properties": {"change of volume": {"bar": "missed, with an error in an additive's effect of 1.01 percentage points in alloys with Fe or Co, the only ones that missed, against a bar of 1 and 1.7 for predicting no change", "least_change_taken_as_resolved": "2.2 percentage points"}, "heat of reaction": {"bar": "missed, with an error in a change of 11 kJ for each mole of atoms, against a bar of 8 and 27 for predicting no change", "least_change_taken_as_resolved": "11.1 kJ/mol of atoms"}}}, "warnings": "The compound is in the lowest of the ordered structures that were tried, which isn't always the one that is known, and it may form only when hot or under pressure. Most measured compounds of Cu, Ni, Fe and Co give out more heat than is calculated, so a positive heat needn't mean that one doesn't form. The rivals are the elements and a list of binary compounds, calculated in the same way, with no solid solutions or ternary compounds. Phonons aren't tested.", "volume_change_on_forming_from_the_solid_elements_percent": -9.19, "heat_of_formation_kJ_per_mole_of_atoms": -72.72, "energy_above_its_rivals_kJ_per_mole_of_atoms": 1.12, "rivals_lowest_mixture_by_shares_of_the_atoms": {"Pt2Al": 0.5, "Pt2Ga": 0.25, "PtGa": 0.25}, "largest_move_of_an_atom_on_relaxing_angstrom": 0.3, "largest_strain_of_the_cells_shape_percent": 0.2, "passes_the_test_of_stability": true, "test_of_stability": "On relaxing, no atom moves by over 0.6 Å and the cell's shape strains by at most 12%. The crystal also lies at most 5 kJ for each mole of atoms above its rivals, or, if the compound without additives already lies above its own rivals, at most 5 kJ more than that.", "volume_cubic_angstrom_per_atom": 14.718, "density_g_per_cm3": 15.903, "structure_before_relaxing": {"cell_angstrom": [[5.6333, -3.7214, 0.0], [5.6333, 3.7214, 0.0], [-2.9599, 0.0, 8.4488]], "symbols": ["Pt", "Pt", "Pt", "Pt", "Pt", "Ga", "Al", "Al", "Pt", "Pt", "Pt", "Pt", "Pt", "Ga", "Ga", "Al", "Pt", "Pt", "Pt", "Pt", "Pt", "Ga", "Al", "Ga"], "fractional_positions": [[0.66667, 0.66667, 0.66667], [0.83333, 0.33333, 0.83333], [0.0, 0.5, 0.5], [0.775, 0.225, 0.5], [0.225, 0.775, 0.5], [0.16667, 0.16667, 0.66667], [0.08333, 0.08333, 0.33333], [0.91667, 0.91667, 0.66667], [0.33333, 0.33333, 0.33333], [0.5, 0.0, 0.5], [0.66667, 0.16667, 0.16667], [0.44167, 0.89167, 0.16667], [0.89167, 0.44167, 0.16667], [0.83333, 0.83333, 0.33333], [0.75, 0.75, 0.0], [0.58333, 0.58333, 0.33333], [0.0, 0.0, 0.0], [0.16667, 0.66667, 0.16667], [0.33333, 0.83333, 0.83333], [0.10833, 0.55833, 0.83333], [0.55833, 0.10833, 0.83333], [0.5, 0.5, 0.0], [0.41667, 0.41667, 0.66667], [0.25, 0.25, 0.0]]}, "structure_after_relaxing": {"cell_angstrom": [[5.6298, -3.714, 0.0078], [5.6298, 3.714, 0.0078], [-2.9465, 0.0, 8.4427]], "symbols": ["Pt", "Pt", "Pt", "Pt", "Pt", "Ga", "Al", "Al", "Pt", "Pt", "Pt", "Pt", "Pt", "Ga", "Ga", "Al", "Pt", "Pt", "Pt", "Pt", "Pt", "Ga", "Al", "Ga"], "fractional_positions": [[0.66541, 0.66541, 0.66341], [0.83231, 0.33296, 0.83209], [0.0, 0.5, 0.5], [0.79005, 0.20995, 0.5], [0.20995, 0.79005, 0.5], [0.16684, 0.16684, 0.66582], [0.09443, 0.09443, 0.31024], [0.90557, 0.90557, 0.68976], [0.33459, 0.33459, 0.33659], [0.5, 0.0, 0.5], [0.66704, 0.16769, 0.16791], [0.45592, 0.87579, 0.16882], [0.87579, 0.45592, 0.16882], [0.83316, 0.83316, 0.33418], [0.76213, 0.76213, -0.02532], [0.57151, 0.57151, 0.35536], [0.0, 0.0, -0.0], [0.16769, 0.66704, 0.16791], [0.33296, 0.83231, 0.83209], [0.12421, 0.54408, 0.83118], [0.54408, 0.12421, 0.83118], [0.5, 0.5, -0.0], [0.42849, 0.42849, 0.64464], [0.23787, 0.23787, 0.02532]]}, "additives_sites": "One ordered arrangement, the lowest that the learned potential PET-MAD found on relaxing candidates. It also gave the starting volume.", "unused_percentage": "Where the design's additive is \"none\", nothing is added, and the percentage beside it has no effect.", "run_times": ["search of arrangements with the learned potential PET-MAD (24 atoms): 76 s on 16 vCPUs (AMD EPYC).", "r²SCAN relaxation of the cell, 2 runs (24 atoms): 117 to 307 s each on 16 vCPUs (AMD EPYC).", "r²SCAN bands in the DFT code (24 atoms): 41 s on 16 vCPUs (AMD EPYC)."]}